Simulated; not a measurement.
{"formula": "K2SrIn7", "space_group": "Cmcm", "property": "Bader charges", "method": {"name": "r²SCAN, with Bader's analysis of the density", "program": "our DFT code", "known_error": "In our tests on over 100 crystals, our DFT code's and VASP's mean charges of an element differed by 0.01 e in the median, and by about 0.3 e at most, in perchlorates, where our DFT code's match a calculation with all the electrons."}, "notes": ["Sites are numbered by element in the order of the structure's list, and are given only where an element's atoms differ by 0.05 e or more.", "A Bader charge is not an oxidation state: in a salt it's usually smaller, and in an alloy it also counts how the atoms share the space.", "Our own script averages the atoms' charges, and gives any maximum of the density on a bond between two like atoms of a non-metal or metalloid to those atoms.", "Electrons between the atoms, as in an electride, count as an atom's unless the density has a maximum there."], "structure": {"cell": {"a": 5.059, "b": 12.024, "c": 19.86}, "sites": [["K", "8f", 0, 0.1605, 0.0522], ["Sr", "4c", 0, 0.3414, 0.25], ["In", "4c", 0, 0.044, 0.25], ["In", "8f", 0, 0.1221, 0.6299], ["In", "8f", 0, 0.3593, 0.6751], ["In", "8f", 0, 0.4588, 0.0721]], "relaxed_in": "r²SCAN", "starting_structure": "a calculated one from the Materials Project"}, "values": {"mean_charges_e": {"K": 0.73, "Sr": 1.36, "In": -0.4}, "charges_of_unlike_sites_e": {"In1": -0.49, "In2": -0.43, "In3": -0.35, "In4": -0.38}, "mean_basin_volumes_Å3": {"K": 22.2, "Sr": 21.6, "In": 33.7}}, "ground_state": {"method": "r²SCAN", "program": "our DFT code", "energy_above_hull_meV_per_atom": 0, "magnetic_order": "none"}, "run_times": {"this_property": ["Our DFT code, r²SCAN single point with Bader charges (20 atoms, 160 k-points): 27 s on 16 vCPUs (AMD EPYC)."]}}